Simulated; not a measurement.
{"formula": "CsCaAlF6", "space_group": "Imma", "property": "phonon spectrum", "method": {"name": "harmonic phonons by finite displacements in r²SCAN", "program": "Our DFT code for the forces and phonopy 4.13 for the interpolation, with our own scripts for the force constants and sums", "known_error": "In our tests of r²SCAN, 11 of 136 crystals with a measured structure had an imaginary mode, and in 7 crystals whose lowest mode was at 20i to 73i cm⁻¹, VASP's lay within 9 cm⁻¹ of it."}, "notes": ["The force constants are from frozen waves at 5 distinct wavevectors, on a superlattice that is at least 14 Å across.", "The LO–TO splitting is from Born charges and ε∞ found by perturbation theory in our DFT code with r²SCAN.", "The optical frequencies at Γ are without the shift of the longitudinal modes.", "The zone's boundary is listed only where a wave doubles the cell.", "The dispersion's lines are in the reciprocal axes of the conventional cell, and run from Γ up to the wave that doubles the primitive cell. A point with * is interpolated, which is least sure for the lowest branches, and can make a real mode imaginary. At ζ = 0 the longitudinal modes have their shift for that direction.", "A negative frequency is an imaginary one.", "Wavevectors q are in the reciprocal axes of the conventional cell.", "The remaining notes are on the crystal's structure and ground state.", "The gap of a halide in r²SCAN is typically 25 to 35% too narrow, by our tests."], "caution": "Some of these results are doubtful; see the notes after them.", "structure": {"cell": {"a": 7.275, "b": 7.8, "c": 10.24}, "sites": [["Cs", "4e", 0, 0.25, 0.604], ["Ca", "4a", 0, 0, 0], ["Al", "4c", 0.25, 0.25, 0.25], ["F", "4e", 0, 0.25, 0.2588], ["F", "4e", 0, 0.25, 0.8983], ["F", "16j", 0.2405, 0.0875, 0.1258]], "relaxed_in": "r²SCAN", "starting_structure": "a calculated one from the Alexandria database"}, "values": {"has_imaginary_modes": true, "most_imaginary_frequency_cm-1": -52, "most_imaginary_at": "q = (0, 0, 1)", "highest_frequency_cm-1": 684, "optical_frequencies_at_gamma_cm-1": [38, 44, 50, 52, 61, 65, 69, 89, 111, 112, 119, 120, 124, 129, 140, 149, 156, 161, 186, 210, 228, 239, 256, 257, 259, 262, 270, 299, 314, 319, 340, 345, 350, 364, 369, 382, 389, 400, 406, 415, 422, 438, 467, 549, 573, 599, 604, 611, 616, 623, 630], "highest_longitudinal_frequency_at_gamma_cm-1": 679, "frequencies_at_zone_boundary_cm-1": {"q = (0, 0, 1)": [-52, -45, 27, 31, 39, 56, 57, 57, 69, 75, 82, 87, 100, 117, 125, 127, 136, 151, 175, 194, 199, 209, 211, 228, 231, 248, 257, 264, 299, 305, 311, 313, 333, 340, 345, 351, 360, 367, 381, 382, 383, 398, 406, 407, 429, 452, 550, 580, 595, 599, 623, 634, 643, 678], "q = (0, 1/2, 1/2)": [-35, 30, 35, 44, 45, 56, 59, 60, 68, 73, 75, 98, 111, 112, 118, 137, 142, 150, 163, 165, 187, 209, 216, 226, 235, 257, 259, 267, 282, 288, 302, 305, 316, 327, 340, 350, 355, 362, 392, 392, 396, 414, 415, 424, 447, 462, 549, 575, 596, 603, 614, 623, 632, 684], "q = (1/2, 1/2, 0)": [5, 5, 44, 44, 49, 49, 54, 54, 79, 79, 95, 95, 116, 116, 132, 132, 156, 156, 158, 158, 177, 177, 231, 231, 246, 246, 276, 276, 285, 285, 305, 305, 318, 318, 329, 329, 382, 382, 396, 396, 415, 415, 430, 430, 463, 463, 491, 491, 615, 615, 628, 628, 665, 665], "q = (1/2, 0, 1/2)": [34, 37, 43, 45, 47, 51, 52, 62, 66, 79, 95, 98, 100, 103, 116, 128, 150, 159, 162, 172, 173, 178, 220, 228, 238, 250, 257, 276, 291, 303, 303, 310, 321, 331, 333, 359, 370, 382, 384, 393, 406, 411, 421, 438, 458, 470, 489, 494, 606, 620, 620, 632, 665, 671]}, "dispersion_cm-1": {"(ζ, 0, 0)": {"ζ = 0": [0, 0, 0, 38, 50, 52, 61, 65, 69, 72, 89, 111, 112, 119, 120, 124, 129, 140, 149, 156, 170, 186, 210, 228, 239, 256, 259, 262, 262, 270, 299, 314, 319, 345, 350, 357, 364, 369, 382, 400, 406, 415, 422, 438, 464, 467, 549, 573, 599, 604, 611, 616, 630, 669], "ζ = 1/2*": [36, 42, 46, 49, 50, 54, 60, 60, 64, 75, 75, 84, 103, 103, 122, 131, 151, 152, 163, 175, 198, 200, 202, 202, 239, 245, 258, 277, 301, 301, 309, 313, 317, 325, 329, 362, 373, 382, 391, 399, 400, 407, 410, 449, 455, 476, 484, 510, 597, 600, 628, 644, 660, 675], "ζ = 1": [-52, -45, 27, 31, 39, 56, 57, 57, 69, 75, 82, 87, 100, 117, 125, 127, 136, 151, 175, 194, 199, 209, 211, 228, 231, 248, 257, 264, 299, 305, 311, 313, 333, 340, 345, 351, 360, 367, 381, 382, 383, 398, 406, 407, 429, 452, 550, 580, 595, 599, 623, 634, 643, 678]}, "(0, ζ, 0)": {"ζ = 0": [0, 0, 0, 38, 44, 52, 61, 64, 65, 69, 89, 111, 112, 119, 124, 125, 129, 140, 156, 161, 165, 186, 217, 228, 239, 256, 257, 259, 262, 277, 299, 314, 319, 340, 345, 350, 364, 369, 389, 400, 406, 415, 418, 427, 438, 467, 549, 573, 604, 611, 616, 623, 630, 673], "ζ = 1/2*": [25, 25, 37, 39, 46, 49, 59, 70, 70, 70, 78, 91, 97, 107, 112, 140, 145, 148, 164, 179, 199, 203, 216, 225, 230, 240, 271, 276, 285, 288, 290, 300, 319, 320, 340, 350, 355, 377, 388, 389, 404, 415, 418, 425, 442, 445, 547, 575, 604, 608, 623, 632, 638, 661], "ζ = 1": [-52, -45, 27, 31, 39, 56, 57, 57, 69, 75, 82, 87, 100, 117, 125, 127, 136, 151, 175, 194, 199, 209, 211, 228, 231, 248, 257, 264, 299, 305, 311, 313, 333, 340, 345, 351, 360, 367, 381, 382, 383, 398, 406, 407, 429, 452, 550, 580, 595, 599, 623, 634, 643, 678]}, "(0, 0, ζ)": {"ζ = 0": [0, 0, 0, 38, 44, 50, 52, 61, 69, 78, 89, 111, 112, 119, 120, 124, 129, 140, 149, 156, 161, 210, 215, 234, 239, 256, 257, 259, 262, 270, 314, 314, 319, 340, 345, 364, 369, 373, 382, 389, 400, 406, 416, 422, 438, 467, 549, 575, 599, 611, 616, 623, 630, 679], "ζ = 1/2*": [-23, 34, 36, 38, 39, 53, 57, 62, 63, 66, 82, 83, 103, 112, 118, 127, 134, 149, 165, 169, 196, 210, 216, 229, 236, 239, 247, 269, 287, 291, 313, 316, 320, 340, 346, 354, 371, 375, 377, 382, 385, 411, 415, 418, 436, 445, 549, 577, 603, 607, 623, 624, 633, 678], "ζ = 1": [-52, -45, 27, 31, 39, 56, 57, 57, 69, 75, 82, 87, 100, 117, 125, 127, 136, 151, 175, 194, 199, 209, 211, 228, 231, 248, 257, 264, 299, 305, 311, 313, 333, 340, 345, 351, 360, 367, 381, 382, 383, 398, 406, 407, 429, 452, 550, 580, 595, 599, 623, 634, 643, 678]}}, "density_of_states": {"bin_width_cm-1": 40, "percent_of_modes": [5, 14, 7, 8, 6, 6, 6, 8, 7, 8, 7, 3, 1, 2, 1, 6, 4, 0], "percent_imaginary": 0.7}, "mean_frequency_cm-1": null, "zero_point_energy_meV_per_atom": null, "vibrational_entropy_J_per_K_mol_atoms": null, "isochoric_heat_capacity_J_per_K_mol_atoms": null}, "ground_state": {"method": "r²SCAN", "program": "our DFT code", "energy_above_hull_meV_per_atom": 0, "magnetic_order": "none"}, "notes_on_the_results": {"notes": ["There are imaginary modes at 2 of the 5 wavevectors that were calculated. The lowest calculated mode is 52i cm⁻¹ at the zone-boundary point q = (0, 0, 1). It has 81% of its kinetic energy on F and 18% on Ca. F moves furthest. So the crystal would distort at 0 K, unless zero-point motion prevents it. Heat can make such a structure stable, which harmonic phonons can't show.", "The sums over the modes don't count as values, since they need every mode to be real. With every imaginary mode, which is 0.7% of all, taken as a real one of the same size, the sums over the zone give a mean frequency of 279 cm⁻¹, a zero-point energy of 51.9 meV per atom, and at 298 K an entropy of 27.6 and a heat capacity of 20.7 J/(K·mol of atoms). The lowest gap in the spectrum runs from 580 to 595 cm⁻¹."]}, "run_times": {"this_property": ["Our DFT code, r²SCAN single point (18 atoms, 4×4×4 k-mesh): 20 s on 4 vCPUs (Intel Xeon).", "Our DFT code, r²SCAN single point, 76 runs: from 8 s (18 atoms, 4×4×4 k-mesh) to 44 s (36 atoms, 32 k-points) on 16 vCPUs, summing to 28 min.", "Our DFT code, r²SCAN DFPT permittivity and Born charges with their ground state (18 atoms, 45 k-points, further k-points of its own for the field's response): 17 s on 16 vCPUs (Intel Xeon).", "phonopy, phonon spectrum and thermal properties from given force constants (18 atoms): 16 s on 4 vCPUs (Intel Xeon).", "phonopy, phonon density of states from given force constants (18 atoms): 6 s on 4 vCPUs (Intel Xeon).", "phonopy, phonon dispersion from given force constants (18 atoms): 2 s on 4 vCPUs (AMD EPYC).", "Together these used 7.7 vCPU-hours."]}}